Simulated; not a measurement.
{"formula": "BaHgSnS4", "space_group": "Ama2", "property": "electronic permittivity and Born charges", "method": {"name": "HSE06 perturbation theory, with the ions held, on the structure from r²SCAN+rVV10", "program": "dft", "known_error": "In our tests of HSE06 on 19 crystals without moments, the electronic permittivity was typically 2% from the measured one, and at worst 35% too low."}, "notes": ["The indices and the reflectance, at normal incidence, hold well below the gap and above the vibrations, and the polarisability is by Clausius and Mossotti's relation. A single permittivity is a mean over directions, and the single index and the reflectance follow from the mean electronic permittivity. The principal indices are listed lowest first, and the birefringence is their spread.", "Tensors have x along a and y in the plane of a and b, and a Born tensor is that of the atom at its site's listed position, with a row for each direction of the field. An element's sites are numbered in the structure's order.", "The structure's stability wasn't tested in HSE06.", "The values leave out spin–orbit coupling.", "The remaining notes are on the crystal's structure and ground state.", "A measured crystal that otherwise matches it is reported with a distortion to a lower symmetry, which the calculated one lacks.", "The gap in r²SCAN+rVV10 is typically 20 to 30% too narrow, by our tests."], "caution": "Some of these results are doubtful; see the notes after them.", "structure": {"cell": {"a": 10.829, "b": 10.831, "c": 6.663}, "sites": [["Ba", "4a", 0, 0, 0], ["Hg", "4b", 0.25, 0.1749, 0.45], ["Sn", "4b", 0.25, 0.2875, 0.9853], ["S", "4b", 0.25, 0.0959, 0.7913], ["S", "4b", 0.25, 0.4477, 0.747], ["S", "8c", 0.079, 0.2658, 0.2151]], "relaxed_in": "r²SCAN+rVV10", "starting_structure": "a calculated one from the Materials Project"}, "values": {"electronic_permittivity": 5.13, "refractive_index": 2.27, "principal_refractive_indices": [2.127, 2.234, 2.425], "birefringence": 0.298, "reflectance_below_the_gap": 0.15, "electronic_polarisability_Å3_per_formula_unit": 27.0, "electronic_permittivity_tensor": [[4.52, 0, 0], [0, 4.99, 0], [0, 0, 5.88]], "born_charges_e": [{"site": "Ba", "mean": 2.71, "tensor": [[3.03, 0.12, 0], [0.23, 2.8, 0], [0, 0, 2.31]]}, {"site": "Hg", "mean": 2.31, "tensor": [[1.76, 0, 0], [0, 2.26, 0.21], [0, -0.46, 2.9]]}, {"site": "Sn", "mean": 3.06, "tensor": [[2.32, 0, 0], [0, 3.15, -0.7], [0, 0.2, 3.7]]}, {"site": "S1", "mean": -2.01, "tensor": [[-1.59, 0, 0], [0, -1.95, -0.1], [0, -0.33, -2.5]]}, {"site": "S2", "mean": -2.1, "tensor": [[-1.49, 0, 0], [0, -2.72, 0.33], [0, 0.28, -2.1]]}, {"site": "S3", "mean": -1.98, "tensor": [[-2.01, 0.18, -0.03], [0.14, -1.77, -0.04], [0.24, -0.09, -2.15]]}]}, "ground_state": {"method": "r²SCAN+rVV10", "program": "dft", "energy_above_hull_meV_per_atom": 4, "magnetic_order": "none"}, "notes_on_the_results": {"notes": ["Those differ slightly, which adds to the error of any difference between the runs, and can by itself fail a check.", "The field's k-mesh was a little too coarse. So HSE06's response is corrected by two thirds of the change that r²SCAN shows from that mesh to a converged one, since HSE06's electronic permittivity changed by about that share in our tests. Uncorrected, the mean electronic permittivity is 5.02."]}, "run_times": {"this_property": ["HSE06 single point (14 atoms, 16 k-points): 21 s on 16 vCPUs (AMD EPYC).", "HSE06 DFPT permittivity and Born charges with their ground state (14 atoms, 16 k-points): 14 min on 32 vCPUs (AMD EPYC).", "r²SCAN DFPT permittivity and Born charges with their ground state (14 atoms, 16 k-points): 65 s on 16 vCPUs (AMD EPYC).", "r²SCAN DFPT permittivity and Born charges with their ground state (14 atoms, 48 k-points, further k-points of its own for the field's response): 34 s on 16 vCPUs (AMD EPYC).", "Together these used 8.1 vCPU-hours."]}}